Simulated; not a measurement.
{"formula": "Ag2In2SeS3", "space_group": "C2", "property": "point defect", "of": {"defect": "N on Se's site"}, "method": {"name": "HSE06 supercell at one k-point, with the atoms held where r²SCAN+rVV10 left them after a search in PBEsol, and corrected for its size", "program": "VASP 6.6.1, with our DFT code for the band gap and the permittivities, and pydefect 0.10.1 for the correction", "known_error": "Only two deep acceptors' levels were checked, which were 0.06 and 0.13 eV deeper than measured."}, "notes": ["Charges from +1 to −1 were calculated, in a supercell of 48 atoms whose images lie 10.9 Å apart. There, at one mean-value k-point, away from Γ, VASP relaxed eight defect structures with PBEsol, and then, with r²SCAN+rVV10, the best at each charge that the defect held. A relaxation stops, often at its first step in the second functional, once it is predicted to gain under 4 meV more in the first or 8 meV in the second, and that gain is counted. One that runs out of steps may have up to 50 meV left. The size correction (after Kumagai and Oba) uses a static permittivity of 9.8 to 10.5 by axis.", "Only the nearest neighbours are listed, so longer bonds may be left out.", "The remaining notes are on the crystal's structure and ground state.", "r²SCAN+rVV10 puts Cu's and Ag's filled d levels too high, so such a compound's gap is typically 0.6 to 1.1 eV too narrow, and can close."], "caution": "Some of these results are doubtful; see the notes after them.", "values": {"host_band_gap_eV": 1.34, "stable_charges": [0, -1], "transition_levels": [{"charges": "0/-1", "above_valence_band_eV": 0.46, "below_conduction_band_eV": 0.89}]}, "structure": {"cell": {"a": 12.827, "b": 5.879, "c": 5.974, "beta": 117.4}, "sites": [["Ag", "4c", 0.1346, 0, 0.8647], ["In", "4c", 0.1251, 0.4866, 0.377], ["Se", "2a", 0, 0.7459, 0], ["S", "2b", 0, 0.2502, 0.5], ["S", "4c", 0.2479, 0.2338, 0.2631]], "relaxed_in": "r²SCAN+rVV10", "starting_structure": "a calculated one from the Open Quantum Materials Database"}, "ground_state": {"method": "r²SCAN+rVV10", "program": "our DFT code", "energy_above_hull_meV_per_atom": 7, "magnetic_order": "none"}, "notes_on_the_results": {"notes": ["VASP then ran HSE06 on three of the defect's structures and on the perfect cell, with the atoms held. Those are the states that were stable in r²SCAN or might become so, and the hybrid hasn't tested any other charge. The valence-band top is the perfect cell's highest level, moved by r²SCAN's step from its k-point to the true top, and the gap of 1.3 eV is HSE06's by our DFT code.", "As the Fermi level rises through the gap, the defect's charge goes from 0 to −1. (0/−1) lies 0.46 eV above the valence-band top and 0.89 eV below the conduction-band bottom. No positive state was found to be stable in the gap.", "Counting from the valence-band top, the study from r²SCAN+rVV10's energies, in the same gap, has (0/−1) at 0.62 eV.", "At a charge of −1, it has 2 In at 2.08 Å and 2 Ag at 2.22 Å, where Se had 2 In at 2.58 Å and 2 Ag at 2.67 Å, and lies 0.3 Å off the site. At a charge of 0, with one unpaired electron and 49% of the atoms' spin on one N, it has 2 In at 2.13 Å and 2 Ag at 2.20 Å, where Se had 2 In at 2.58 Å and 2 Ag at 2.67 Å, and lies 0.4 Å off the site, and 2 Ag atoms have moved 0.7 Å towards the defect's site.", "At a charge of +1 at least one starting structure didn't settle, or rearranged the whole cell, and is left out."]}, "run_times": {"this_property": ["Our DFT code, r²SCAN single point, 2 runs (8 atoms): 11 s (48 k-points) and 28 s (200 k-points) on 4 vCPUs (AMD EPYC).", "Our DFT code, r²SCAN single point with band energies (8 atoms, 128 k-points, bands at 194 k-points): 14 s on 16 vCPUs (AMD EPYC).", "Our DFT code, r²SCAN single point with band energies, 2 runs (8 atoms): 16 s (128 k-points, bands at 5 k-points) and 19 s (5×5×5 k-mesh, bands at 4 k-points) on 4 vCPUs (AMD EPYC).", "Our DFT code, HSE06 single point with band energies (8 atoms, 75 k-points, bands at 1 k-point): 1.7 min on 16 vCPUs (AMD EPYC).", "Our DFT code, r²SCAN DFPT Γ-point phonons, permittivity and Born charges with their ground state (8 atoms, 200 k-points, further k-points of its own for the field's response): 1.9 min on 16 vCPUs (AMD EPYC).", "pydefect, finite-size charge corrections, 13 runs: 2 to 4 s each on 4 vCPUs (AMD EPYC), summing to 35 s.", "Its runs, timed or not, include those on the perfect crystal, and the semilocal search for the defect's structures."]}}